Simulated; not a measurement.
{"formula": "Sc5Pt6Al", "space_group": "Immm", "property": "Bader charges", "method": {"name": "r²SCAN, with Bader's analysis of the density", "program": "our DFT code", "known_error": "In our tests on over 100 crystals, our DFT code's and VASP's mean charges of an element differed by 0.01 e in the median, and by about 0.3 e at most, in perchlorates, where our DFT code's match a calculation with all the electrons."}, "notes": ["Sites are numbered by element in the order of the structure's list, and are given only where an element's atoms differ by 0.05 e or more.", "A Bader charge is not an oxidation state: in a salt it's usually smaller, and in an alloy it also counts how the atoms share the space.", "Our own script averages the atoms' charges, and gives any maximum of the density on a bond between two like atoms of a non-metal or metalloid to those atoms.", "Electrons between the atoms, as in an electride, count as an atom's unless the density has a maximum there.", "The values leave out spin–orbit coupling."], "structure": {"cell": {"a": 4.599, "b": 6.482, "c": 13.802}, "sites": [["Sc", "2a", 0, 0, 0], ["Sc", "4i", 0, 0, 0.3341], ["Sc", "4j", 0.5, 0, 0.1675], ["Pt", "4h", 0, 0.2459, 0.5], ["Pt", "8l", 0, 0.2569, 0.1609], ["Al", "2d", 0.5, 0, 0.5]], "relaxed_in": "r²SCAN", "starting_structure": "a calculated one from the Alexandria database"}, "values": {"mean_charges_e": {"Sc": 1.68, "Pt": -1.71, "Al": 1.82}, "charges_of_unlike_sites_e": {"Pt1": -1.66, "Pt2": -1.73}, "mean_basin_volumes_Å3": {"Sc": 9.9, "Pt": 24.9, "Al": 7.2}}, "ground_state": {"method": "r²SCAN", "program": "our DFT code", "energy_above_hull_meV_per_atom": 47, "magnetic_order": "none"}, "run_times": {"this_property": ["Our DFT code, r²SCAN single point with Bader charges (12 atoms, 480 k-points): 13 s on 16 vCPUs (AMD EPYC)."]}}